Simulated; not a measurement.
{"material": "amorphous SiO₂/largely crystalline HfO₂ with an oxide layer of 50% Ge and 50% Nb", "family": "dipole layers between amorphous silica and largely crystalline hafnia", "design": {"dopant": "Nb", "codopant": "Ge", "share": 50}, "added_cations_1e14_per_cm2": {"Ge": 3.63, "Nb": 3.63}, "method": "Learned potentials made this structure. NEP89 quenched the two films, and PET-MAD relaxed them, and then, with every mass set to 25 u, melted the middle of the stack at 5000 K, held it at 3200 K for 4.5 ps, cooled it to 1400 K in 9 ps and then to 100 K, and relaxed it. r²SCAN at 500 eV (PAW, Γ point, dipole correction) then relaxed it for up to 12 steps, towards 0.12 eV/Å. Atoms tagged 0 stayed where the potentials put them, and those tagged 2 moved as one body. The undoped stacks' and crystalline oxides' values were calculated beforehand in the DFT code, with the same PAW files. A threshold shift is the vacuum step of a blank, which is the same stack with a layer of HfO₂, less this stack's.", "check_against_measurements": "This method missed its check: for six elements, differences between mean shifts were 0.32 V off, where 0.25 was allowed and predicting no change gives 0.44. That supports a large change's direction, and not its size. The other quantities are unchecked. No measured shift was compared for Ge. No measured shift was compared for Nb.", "limits": "There is no silicon channel, gate metal or fixed charge, and the layer was put at the interface by hand. The potentials have no explicit long-range electrostatics. PET-MAD's energies favour large dipoles more than r²SCAN's do, so it probably exaggerates differences between layers. The slab's free faces can set its gap. The melt's height is fixed by an assumed volume for each oxide, which the added thickness mostly repeats.", "note": "This is one small glass. Its step scatters from glass to glass by 0.6 to 1.2 V, depending on the layer, so only the mean of many is a prediction. A state's shares are as the DFT code divides it among the atoms, and another division would give other shares.", "zero_of_the_shifts": "The blank only adds HfO₂ to HfO₂, which should shift nothing, yet its vacuum step lies 0.26 ± 0.05 V from that of the stack with no layer, for an unknown cause. So the zero of these shifts is unsure by about that much, and those from the blank were mostly more negative than the measured ones. This layer's mean shift is negative from the blank and positive from the stack with no layer, so the calculation doesn't show which way it moves a threshold.", "threshold_shift_of_all_cells_V": {"mean": -0.135, "standard_error": 0.064, "cells": 125, "mean_from_the_stack_with_no_layer": 0.124}, "r2SCAN": {"vacuum_step_hafnia_less_silica_eV": -0.98, "slab_gap_eV": 3.815, "highest_filled_state_shares": {"O": 0.94, "Si": 0.0, "Hf": 0.04, "Nb": 0.01, "Ge": 0.0}, "lowest_empty_state_shares": {"O": 0.32, "Si": 0.0, "Hf": 0.05, "Nb": 0.6, "Ge": 0.02}, "threshold_shift_V": 0.206, "largest_force_left_eV_per_angstrom": 0.119, "dopants": {"Ge": {"effective_coordination_number": 4.16, "oxygen_bond_angstrom": 1.767, "share_of_its_oxygens_on_Si": 0.29, "share_of_its_oxygens_on_Hf": 0.35}, "Nb": {"effective_coordination_number": 4.11, "oxygen_bond_angstrom": 1.874, "share_of_its_oxygens_on_Si": 0.06, "share_of_its_oxygens_on_Hf": 0.41}}, "Si_O_Si_bridges": 45, "oxygens_on_one_Si": 6, "O_O_bonds": 0}, "structure_from_the_learned_potentials": {"cell_angstrom": [10.5, 10.5, 30.0], "elements": "O O O O O O Si O O O O Si O Si O O O O O O Si Si O O O Si O O Si Si O O Si O O O Si Si O O O Si O Si O Si O O O O O Si Si Si O O Si Si O Si O Si O Si O O O Si O O O Si O O O Hf O O O Hf Hf Hf O O O Hf Hf O O O O O O O O O O O Hf O O Hf O Hf O Hf O O Hf Hf O O Hf O O Hf Hf Hf O O O O O Hf Hf Hf O O O O O O Hf O O O Hf Hf O O Hf Hf O O O O O Nb Nb Ge O O O O O Nb O Ge O Ge Nb O O O O O O Ge O O", "tags": "10001101011011010100010001101011110100110100101110011000110110110010001012112222121121221212222111111221211221212112211222212111121221121112221211111111111111111111111111", "positions_angstrom": [[0.454, 5.555, 13.536], [0.661, 9.747, 8.422], [6.392, 0.08, 6.157], [7.056, 6.276, 8.046], [2.414, 4.116, 18.746], [6.651, 4.591, 10.119], [3.548, 4.322, 8.668], [4.025, 0.995, 17.73], [1.014, 5.761, 5.799], [2.38, 8.328, 10.024], [7.136, 8.771, 11.392], [2.032, 4.522, 6.098], [3.601, 6.854, 11.905], [6.281, 9.475, 10.175], [0.21, 8.219, 6.304], [8.435, 2.338, 9.712], [8.786, 9.761, 7.146], [3.612, 5.347, 9.884], [6.623, 9.384, 8.571], [3.448, 2.837, 9.316], [7.683, 5.137, 8.977], [3.524, 8.304, 11.197], [4.848, 4.446, 7.699], [6.923, 8.059, 6.221], [3.56, 4.6, 5.446], [10.17, 6.574, 9.784], [4.965, 4.543, 12.051], [0.083, 6.417, 8.21], [1.803, 9.769, 9.558], [8.781, 2.547, 8.171], [8.875, 10.41, 10.024], [2.35, 4.453, 12.096], [9.991, 9.611, 10.853], [5.735, 0.101, 15.591], [0.452, 0.403, 6.043], [10.198, 3.622, 12.034], [10.4, 6.648, 6.6], [6.131, 1.59, 6.724], [0.652, 5.79, 10.799], [8.384, 7.963, 13.598], [1.228, 3.154, 5.649], [0.768, 4.846, 12.115], [7.602, 1.926, 7.283], [0.953, 1.858, 6.61], [10.066, 8.095, 10.325], [5.069, 4.354, 6.092], [8.727, 5.906, 9.962], [4.84, 8.805, 10.419], [7.604, 4.035, 12.596], [2.431, 1.623, 7.219], [10.278, 2.245, 7.664], [8.852, 3.019, 12.75], [7.97, 1.112, 10.634], [3.51, 1.493, 8.411], [5.62, 2.829, 5.772], [5.017, 1.381, 7.877], [6.984, 7.888, 12.766], [6.526, 4.883, 11.736], [8.871, 6.285, 6.114], [3.624, 5.269, 11.507], [0.941, 10.354, 10.791], [7.275, 6.494, 6.455], [6.717, 6.406, 12.216], [9.559, 9.059, 13.744], [2.263, 4.556, 7.71], [8.531, 4.134, 8.039], [6.442, 0.583, 10.503], [10.399, 9.663, 6.976], [6.222, 5.468, 5.7], [3.064, 0.186, 9.22], [9.584, 9.835, 12.367], [7.186, 9.444, 7.036], [9.215, 4.358, 19.017], [4.045, 10.181, 24.542], [5.69, 9.666, 18.999], [9.309, 8.045, 20.422], [9.281, 2.534, 22.54], [7.541, 7.741, 24.496], [7.547, 10.183, 24.545], [5.792, 3.782, 24.124], [5.806, 2.774, 20.351], [7.544, 1.123, 23.02], [2.42, 6.838, 18.704], [7.595, 1.348, 20.957], [4.042, 2.488, 24.492], [0.395, 10.421, 18.598], [4.047, 6.368, 23.019], [9.294, 0.004, 22.731], [0.578, 4.518, 17.097], [4.041, 4.931, 24.55], [0.501, 9.232, 20.264], [2.287, 2.528, 22.539], [0.547, 4.928, 24.554], [9.289, 7.782, 22.539], [5.796, 0.005, 22.727], [7.485, 3.845, 20.679], [0.61, 9.019, 17.189], [2.07, 6.795, 15.69], [2.196, 2.689, 20.415], [7.68, 6.619, 20.774], [0.557, 1.452, 20.956], [5.796, 9.033, 24.117], [5.79, 2.531, 22.536], [4.036, 5.367, 19.353], [7.542, 4.932, 24.554], [9.319, 2.759, 20.418], [9.767, 6.876, 15.733], [0.537, 2.486, 24.495], [9.291, 3.782, 24.129], [5.774, 8.138, 20.457], [5.796, 5.252, 22.735], [3.88, 6.628, 20.923], [7.544, 6.371, 23.024], [6.32, 1.692, 18.807], [0.595, 3.952, 20.562], [2.298, 9.03, 24.117], [0.548, 6.365, 23.022], [7.526, 0.23, 19.281], [1.582, 1.698, 18.647], [2.303, 7.777, 22.532], [7.536, 2.489, 24.497], [4.051, 7.738, 24.49], [9.295, 5.256, 22.742], [2.274, 8.066, 20.404], [4.044, 1.119, 23.017], [0.522, 5.328, 19.055], [0.617, 6.673, 20.853], [9.785, 6.946, 18.763], [3.997, 9.173, 20.692], [0.552, 7.736, 24.489], [3.975, 1.298, 20.53], [2.296, 5.25, 22.732], [9.295, 9.034, 24.122], [2.64, 9.7, 15.398], [7.75, 6.301, 17.449], [0.545, 10.177, 24.548], [7.368, 5.332, 19.201], [2.556, 8.278, 16.916], [5.643, 6.717, 19.098], [2.292, 0.002, 22.728], [0.543, 1.118, 23.022], [2.293, 3.781, 24.125], [2.581, 9.57, 18.744], [5.797, 7.78, 22.532], [0.53, 8.36, 13.866], [0.305, 1.581, 16.414], [2.943, 2.918, 16.008], [4.648, 1.624, 16.016], [1.544, 2.962, 17.126], [10.161, 1.25, 14.823], [9.223, 2.622, 14.293], [5.782, 2.894, 16.08], [1.011, 1.014, 13.713], [3.857, 1.294, 14.09], [5.675, 4.259, 18.874], [2.618, 0.019, 13.792], [5.848, 8.354, 13.852], [5.82, 8.87, 15.572], [9.332, 10.198, 14.896], [4.104, 0.003, 19.229], [8.838, 7.714, 17.106], [8.337, 1.624, 12.106], [7.566, 9.156, 20.679], [3.162, 9.384, 12.358], [3.98, 3.866, 20.72], [7.421, 8.625, 16.273], [8.914, 9.269, 18.535], [0.676, 6.803, 14.7], [4.537, 8.173, 16.52], [9.306, 1.285, 18.949]]}, "structure_after_r2SCAN": {"cell_angstrom": [10.5, 10.5, 30.0], "elements": "O O O O O O Si O O O O Si O Si O O O O O O Si Si O O O Si O O Si Si O O Si O O O Si Si O O O Si O Si O Si O O O O O Si Si Si O O Si Si O Si O Si O Si O O O Si O O O Si O O O Hf O O O Hf Hf Hf O O O Hf Hf O O O O O O O O O O O Hf O O Hf O Hf O Hf O O Hf Hf O O Hf O O Hf Hf Hf O O O O O Hf Hf Hf O O O O O O Hf O O O Hf Hf O O Hf Hf O O O O O Nb Nb Ge O O O O O Nb O Ge O Ge Nb O O O O O O Ge O O", "tags": "10001101011011010100010001101011110100110100101110011000110110110010001012112222121121221212222111111221211221212112211222212111121221121112221211111111111111111111111111", "positions_angstrom": [[0.449, 5.542, 13.406], [0.661, 9.747, 8.422], [6.392, 0.08, 6.157], [7.056, 6.276, 8.046], [2.505, 3.703, 18.808], [6.664, 4.535, 10.094], [3.548, 4.322, 8.668], [4.151, 0.585, 17.775], [1.014, 5.761, 5.799], [2.411, 8.296, 9.989], [7.162, 8.692, 11.384], [2.032, 4.522, 6.098], [3.615, 6.791, 11.905], [6.298, 9.422, 10.186], [0.21, 8.219, 6.304], [8.454, 2.276, 9.705], [8.786, 9.761, 7.146], [3.642, 5.338, 9.884], [6.623, 9.384, 8.571], [3.448, 2.837, 9.316], [7.683, 5.137, 8.977], [3.528, 8.24, 11.19], [4.848, 4.446, 7.699], [6.923, 8.059, 6.221], [3.56, 4.6, 5.446], [10.187, 6.525, 9.782], [4.99, 4.467, 12.039], [0.083, 6.417, 8.21], [1.819, 9.742, 9.548], [8.781, 2.547, 8.171], [8.904, 10.331, 10.034], [2.382, 4.376, 12.066], [10.027, 9.549, 10.871], [5.93, -0.171, 15.672], [0.452, 0.403, 6.043], [10.238, 3.524, 12.0], [10.4, 6.648, 6.6], [6.131, 1.59, 6.724], [0.683, 5.664, 10.708], [8.451, 7.833, 13.561], [1.228, 3.154, 5.649], [0.799, 4.757, 12.046], [7.602, 1.926, 7.283], [0.953, 1.858, 6.61], [10.125, 8.03, 10.361], [5.069, 4.354, 6.092], [8.725, 5.898, 9.964], [4.856, 8.758, 10.434], [7.634, 3.935, 12.56], [2.431, 1.623, 7.219], [10.278, 2.245, 7.664], [8.895, 2.934, 12.729], [8.005, 1.042, 10.626], [3.51, 1.493, 8.411], [5.62, 2.829, 5.772], [5.017, 1.381, 7.877], [7.04, 7.78, 12.744], [6.552, 4.794, 11.717], [8.871, 6.285, 6.114], [3.656, 5.211, 11.506], [0.966, 10.304, 10.795], [7.275, 6.494, 6.455], [6.769, 6.312, 12.175], [9.582, 8.964, 13.759], [2.263, 4.556, 7.71], [8.531, 4.134, 8.039], [6.47, 0.524, 10.53], [10.399, 9.663, 6.976], [6.222, 5.468, 5.7], [3.064, 0.186, 9.22], [9.631, 9.751, 12.388], [7.186, 9.444, 7.036], [9.363, 3.871, 19.006], [4.182, 9.666, 24.538], [5.815, 9.202, 19.015], [9.424, 7.569, 20.437], [9.418, 2.019, 22.536], [7.678, 7.226, 24.492], [7.684, 9.669, 24.54], [5.929, 3.267, 24.12], [5.94, 2.304, 20.355], [7.681, 0.608, 23.015], [2.573, 6.453, 18.683], [7.711, 0.864, 20.956], [4.18, 1.973, 24.487], [0.537, 10.012, 18.731], [4.184, 5.853, 23.014], [9.431, -0.511, 22.726], [0.778, 4.266, 17.112], [4.178, 4.416, 24.546], [0.626, 8.725, 20.314], [2.424, 2.013, 22.535], [0.684, 4.413, 24.55], [9.426, 7.267, 22.534], [5.933, -0.51, 22.723], [7.629, 3.374, 20.675], [0.744, 8.694, 17.238], [2.172, 6.593, 15.582], [2.323, 2.23, 20.415], [7.809, 6.129, 20.77], [0.711, 0.913, 20.917], [5.934, 8.518, 24.112], [5.927, 2.017, 22.532], [4.171, 4.902, 19.345], [7.679, 4.418, 24.55], [9.44, 2.292, 20.422], [9.856, 6.585, 15.708], [0.674, 1.971, 24.49], [9.428, 3.268, 24.124], [5.905, 7.654, 20.466], [5.933, 4.737, 22.73], [4.02, 6.133, 20.918], [7.681, 5.856, 23.02], [6.458, 1.23, 18.804], [0.705, 3.454, 20.604], [2.435, 8.515, 24.113], [0.685, 5.85, 23.017], [7.647, -0.242, 19.281], [1.684, 1.301, 18.618], [2.44, 7.262, 22.528], [7.674, 1.975, 24.493], [4.188, 7.224, 24.486], [9.432, 4.741, 22.738], [2.421, 7.605, 20.418], [4.181, 0.604, 23.012], [0.634, 4.893, 19.111], [0.756, 6.178, 20.854], [9.884, 6.486, 18.77], [4.142, 8.683, 20.717], [0.69, 7.221, 24.484], [4.12, 0.818, 20.565], [2.433, 4.735, 22.727], [9.432, 8.52, 24.118], [2.708, 9.48, 15.483], [7.86, 5.851, 17.427], [0.682, 9.662, 24.543], [7.507, 4.859, 19.183], [2.664, 7.957, 16.935], [5.782, 6.253, 19.09], [2.429, -0.513, 22.724], [0.68, 0.603, 23.017], [2.43, 3.267, 24.12], [2.7, 9.174, 18.816], [5.934, 7.266, 22.528], [0.56, 8.296, 13.95], [0.259, 1.448, 16.403], [3.02, 2.529, 16.053], [4.76, 1.295, 16.074], [1.609, 2.628, 17.142], [10.146, 1.135, 14.814], [9.265, 2.539, 14.267], [5.843, 2.603, 16.167], [1.062, 0.868, 13.796], [3.987, 1.0, 14.14], [5.816, 3.794, 18.89], [2.648, -0.174, 13.886], [5.917, 8.199, 13.852], [5.94, 8.601, 15.596], [9.284, 10.102, 14.889], [4.247, -0.437, 19.243], [8.914, 7.297, 17.134], [8.395, 1.533, 12.095], [7.688, 8.679, 20.694], [3.133, 9.276, 12.373], [4.117, 3.387, 20.71], [7.523, 8.255, 16.298], [9.04, 8.798, 18.574], [0.741, 6.684, 14.659], [4.639, 7.894, 16.503], [9.424, 0.827, 18.967]]}, "run_times": ["melt and quench of 2 cells with the learned potential PET-MAD, 64 runs (170 atoms): 2,487 to 5,472 s each on 4 vCPUs (AMD EPYC, Intel Xeon).", "r²SCAN relaxation, 128 runs (170 atoms): 121 to 1,749 s each on 16 vCPUs (AMD EPYC, Intel Xeon).", "HSE06 single point, 4 runs (170 atoms): 461 to 986 s each on 16 vCPUs (AMD EPYC, Intel Xeon)."]}